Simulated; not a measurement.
{"series": "IrCp(CO)* → Ir(CO)* + (Cp)* (Cp is cyclopentadienyl, C5H5), on the clean faces of conductors", "what_changes": "the face", "about": "These values are gathered from the members' own records, and the series may have further members that aren't given here. A pair of members is compared in the methods that have both. The methods disagree on it if two put it in opposite orders, each by more than any stated margin, and it's otherwise too close to tell if one is within that margin. Signs are counted likewise. A percentage is null where the mean size is within the margin. Agreement between methods doesn't show that they're right.", "quantities": [{"quantity": "the reaction's energy, in eV", "methods_and_checks": ["Plane-wave PAW DFT. rev-vdW-DF2 made the structures and vibrations, from starts that learned potentials proposed, and r²SCAN+rVV10, optB88-vdW and RPBE are single points on those structures. optB88-vdW is close kin to rev-vdW-DF2, so their agreement shows little, and RPBE has no dispersion, so it binds large fragments too weakly. A star marks what is adsorbed. Each fragment is alone in its cell on a clean face, where a film that grows is crowded and rough. Energies are electronic, with no zero-point energy unless they say so. Against 9 binding energies of H, O and small molecules on Ru, Rh and Ir, derived from measurements, the mean absolute error was 0.33 eV (29% of the mean size) in rev-vdW-DF2, 0.49 (43%) in r²SCAN+rVV10, 0.33 (29%) in optB88-vdW and 0.29 (25%) in RPBE. In rev-vdW-DF2, all of them were too strong. RPBE's error is mostly that of NH₃ and two alkanes, which it binds too weakly or not at all. In rev-vdW-DF2, 7 differences between them of over 0.2 eV (0.61 on average) were 25% off, and 100% had the right sign. So rev-vdW-DF2 missed our pass mark (0.2 eV and 25%, with differences under 50% off and 85% right in sign). Trends between faces are barely tested. No measured case had a halogen, a precursor or a large ligand, or was on Mo or a compound. In all 26 whole reactions that were checked against tabulated enthalpies (of metal halides, carbonyls and RuO₄), all four methods put the way from the gaseous precursor to the film too far uphill, by a mean 1.6 to 1.9 eV a molecule (47% to 57% of the mean size). Their spread doesn't show this error, and how it's shared among the steps is unknown."], "members": [{"member": "Ir(100)", "note": "IrCp(CO)* has a ring that lies on the slab, and holds its Ir by only one carbon, so it's well on the way to splitting.", "rev-vdW-DF2": -0.43, "r²SCAN+rVV10": -0.45, "optB88-vdW": -0.46, "RPBE": -0.54}, {"member": "Ir(111)", "rev-vdW-DF2": 0.1, "r²SCAN+rVV10": 0.08, "optB88-vdW": 0.15, "RPBE": 0.46}, {"member": "Ir(211)", "note": "IrCp(CO)* has a ring that lies on the slab, and holds its Ir by only one carbon, so it's well on the way to splitting.", "rev-vdW-DF2": -0.41, "r²SCAN+rVV10": -0.41, "optB88-vdW": -0.44, "RPBE": -0.6}, {"member": "IrAl(110)", "rev-vdW-DF2": 0.52, "r²SCAN+rVV10": 0.61, "optB88-vdW": 0.51, "RPBE": 0.67}, {"member": "IrSi(011)", "rev-vdW-DF2": -0.11, "r²SCAN+rVV10": -0.15, "optB88-vdW": -0.21, "RPBE": -0.45}], "agreement": {"margin": 0.05, "all methods but RPBE": {"on_each_member's_sign": {"agree": 5, "disagree": 0}, "on_each_pair's_order": {"agree": 9, "disagree": 0, "too_close_to_tell": 1}}, "all methods": {"on_each_member's_sign": {"agree": 5, "disagree": 0}, "on_each_pair's_order": {"agree": 9, "disagree": 0, "too_close_to_tell": 1}}, "r²SCAN+rVV10 against rev-vdW-DF2": {"on_each_member's_sign": {"agree": 5, "disagree": 0}, "on_each_pair's_order": {"agree": 9, "disagree": 0, "too_close_to_tell": 1}, "mean_difference": 0.002, "mean_absolute_difference_as_percent_of_the_mean_size": 10.8, "mean_absolute_difference_in_changes_between_members_as_percent_of_their_mean_size": 11.6}, "optB88-vdW against rev-vdW-DF2": {"on_each_member's_sign": {"agree": 5, "disagree": 0}, "on_each_pair's_order": {"agree": 9, "disagree": 0, "too_close_to_tell": 1}, "mean_difference": -0.024, "mean_absolute_difference_as_percent_of_the_mean_size": 14.0, "mean_absolute_difference_in_changes_between_members_as_percent_of_their_mean_size": 13.3}, "RPBE against rev-vdW-DF2": {"on_each_member's_sign": {"agree": 5, "disagree": 0}, "on_each_pair's_order": {"agree": 9, "disagree": 0, "too_close_to_tell": 1}, "mean_difference": -0.026, "mean_absolute_difference_as_percent_of_the_mean_size": 73.2, "mean_absolute_difference_in_changes_between_members_as_percent_of_their_mean_size": 72.2}}}, {"quantity": "the barrier, as the rise from the reactants to the highest of them, the top and the products, in eV", "methods_and_checks": ["Plane-wave PAW DFT. rev-vdW-DF2 made the structures and vibrations, from starts that learned potentials proposed, and r²SCAN+rVV10, optB88-vdW and RPBE are single points on those structures. optB88-vdW is close kin to rev-vdW-DF2, so their agreement shows little, and RPBE has no dispersion, so it binds large fragments too weakly. A star marks what is adsorbed. Each fragment is alone in its cell on a clean face, where a film that grows is crowded and rough. Energies are electronic, with no zero-point energy unless they say so. Against 15 barriers of small molecules on Ru, Rh, Ir and NiAl, derived from measurements (three are those of functionals that match molecular beams, one of them RPBE), the mean absolute error was 0.41 eV (46% of the mean size) in rev-vdW-DF2, 0.50 (55%) in r²SCAN+rVV10, 0.35 (39%) in optB88-vdW and 0.16 (18%) in RPBE. On average rev-vdW-DF2 put the 7 from the gas 0.56 eV (77%) too low, the 5 splittings on the surface 0.29 eV (31%) too low and the 3 recombinations 0.28 eV (22%) too high. In rev-vdW-DF2, 29 differences between them of over 0.2 eV (0.87 on average) were 58% off, and 86% had the right sign. So rev-vdW-DF2 missed our pass mark (0.2 eV and 25%, with differences under 50% off and 85% right in sign). RPBE met it. Trends between faces are barely tested. No measured case had a halogen, a precursor or a large ligand, or was on Mo or a silicide. In all 26 whole reactions that were checked against tabulated enthalpies (of metal halides, carbonyls and RuO₄), all four methods put the way from the gaseous precursor to the film too far uphill, by a mean 1.6 to 1.9 eV a molecule (47% to 57% of the mean size). Their spread doesn't show this error, and how it's shared among the steps is unknown."], "members": [{"member": "Ir(100)", "note": "IrCp(CO)* has a ring that lies on the slab, and holds its Ir by only one carbon, so it's well on the way to splitting.", "rev-vdW-DF2": 0.96, "r²SCAN+rVV10": 0.98, "optB88-vdW": 0.9, "RPBE": 0.9}, {"member": "Ir(111)", "rev-vdW-DF2": 0.52, "r²SCAN+rVV10": 0.5, "optB88-vdW": 0.6, "RPBE": 1.03}, {"member": "Ir(211)", "note": "On the lowest proposed path DFT found no saddle, and its start relaxed straight to the products. IrCp(CO)* has a ring that lies on the slab, and holds its Ir by only one carbon, so it's well on the way to splitting. ", "r²SCAN+rVV10": 0.38, "optB88-vdW": 0.36, "RPBE": 0.34}, {"member": "IrAl(110)", "rev-vdW-DF2": 1.0, "r²SCAN+rVV10": 1.09, "optB88-vdW": 0.9, "RPBE": 1.2}, {"member": "IrSi(011)", "rev-vdW-DF2": 0.36, "r²SCAN+rVV10": 0.23, "optB88-vdW": 0.41, "RPBE": 0.2}]}]}